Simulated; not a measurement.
{"material": "amorphous Ge₃₄As₂₆Se₃₁Te₉", "nominal_atomic_percent": {"As": 26.0, "Ge": 34.0, "Se": 31.0, "Te": 9.0}, "how_its_cells_were_made": "A learned potential (a NEP) cooled 6 melts of about 100 atoms (starting temperature 1200 K) at 0.7 K/ps, under 0.3 GPa, and another, PET-MAD, annealed them. VASP, in r²SCAN+rVV10 without spin, then relaxed each glass's atoms and volume at 0 K. The melts were cooled under a load, which was chosen to bring six trial glasses near their measured densities. So fast a quench leaves more disorder than a real glass has, and the composition may really crystallise or unmix.", "cell": "Number 2 of 6. One cell's values scatter about the glass's.", "atoms_in_the_cell": {"As": 26, "Ge": 34, "Se": 31, "Te": 9}, "structure": {"method": "A learned potential's quench, last relaxed in r²SCAN+rVV10 by our DFT code.", "cubic_cell_side_angstrom": 14.033, "positions_angstrom": {"As": [[0.29, 9.17, 7.69], [12.38, 3.07, 5.52], [6.79, 13.37, 11.83], [0.99, 10.26, 10.94], [4.54, 3.55, 1.14], [11.49, 10.07, 1.79], [4.98, 9.04, 2.06], [0.33, 5.82, 7.37], [1.7, 11.82, 5.61], [6.17, 11.06, 12.67], [2.44, 10.19, 7.27], [13.72, 11.75, 9.39], [11.34, 8.25, 0.1], [4.56, 12.93, 7.73], [11.74, 9.81, 12.25], [12.91, 11.79, 13.3], [1.07, 10.58, 13.45], [9.36, 11.12, 1.19], [0.18, 10.62, 4.07], [3.21, 7.68, 9.51], [5.96, 6.78, 2.32], [12.95, 13.22, 6.56], [0.8, 8.09, 9.85], [6.47, 10.42, 3.51], [11.73, 2.98, 3.19], [10.57, 9.1, 3.9]], "Ge": [[2.76, 3.96, 10.75], [9.87, 5.65, 0.9], [9.69, 11.0, 12.78], [0.19, 4.7, 5.19], [9.32, 13.22, 11.81], [3.06, 11.63, 10.89], [10.18, 12.82, 9.45], [12.28, 12.17, 4.44], [13.79, 3.67, 8.48], [11.61, 5.24, 12.02], [2.74, 5.9, 7.88], [8.67, 7.35, 9.36], [2.13, 3.31, 0.24], [10.99, 5.37, 3.2], [9.37, 2.39, 3.5], [7.45, 7.14, 5.69], [8.74, 3.52, 7.94], [8.04, 2.73, 5.65], [11.07, 7.82, 6.52], [8.77, 3.13, 12.14], [5.91, 2.58, 13.21], [3.64, 8.75, 5.65], [13.96, 1.23, 5.65], [4.6, 1.26, 6.53], [10.17, 13.4, 1.59], [6.8, 13.77, 8.37], [6.11, 2.57, 2.9], [3.31, 11.68, 3.63], [0.06, 5.38, 1.05], [4.92, 5.83, 0.31], [8.17, 8.6, 3.69], [1.62, 1.65, 3.75], [3.53, 6.2, 11.46], [11.19, 3.89, 8.77]], "Se": [[6.12, 3.96, 4.99], [0.38, 3.78, 10.79], [5.68, 10.0, 5.75], [8.82, 8.75, 7.13], [9.07, 5.55, 12.17], [2.94, 8.81, 3.33], [1.15, 12.04, 2.39], [4.05, 6.42, 5.98], [3.04, 13.53, 9.47], [8.31, 3.69, 1.74], [11.52, 10.83, 9.03], [5.84, 5.92, 12.1], [6.36, 0.24, 14.01], [11.14, 2.89, 10.95], [12.3, 13.68, 2.57], [13.64, 7.59, 14.0], [7.94, 7.75, 1.42], [2.63, 12.41, 13.1], [1.12, 1.39, 1.43], [7.42, 5.43, 8.42], [13.19, 13.19, 11.37], [8.11, 11.84, 8.71], [8.61, 0.17, 3.15], [10.16, 11.24, 4.92], [3.79, 3.89, 8.62], [2.24, 3.9, 4.27], [0.96, 1.72, 7.76], [4.99, 10.28, 10.72], [7.96, 9.6, 11.98], [12.04, 4.14, 0.24], [7.0, 0.44, 6.01]], "Te": [[13.33, 6.56, 3.58], [7.33, 2.0, 9.61], [3.94, 0.5, 3.98], [2.75, 7.16, 13.75], [11.3, 6.56, 9.11], [10.49, 0.82, 13.49], [9.77, 5.61, 5.52], [10.88, 0.53, 7.58], [3.43, 1.87, 12.14]]}}, "density": {"method": "The volume that VASP's r²SCAN+rVV10 gave after the learned potential's quench.", "known_error": "It was about 4% under the measured density in 32 chalcogenide glasses and films.", "g_per_cm3": 4.82}, "thermal_conductivity": {"method": "Calculated by the harmonic theory of Allen and Feldman, in r²SCAN+rVV10 without spin, by our plane-wave PAW DFT code. That relaxed the cell's atoms again at its volume, to 0.003 eV/Å, and found its force constants by perturbation theory, at 300 eV and Γ. They were interpolated to 4×4×4 wavevectors. The long-ranged forces of the Born charges are left out in this cell, where the filled and empty levels at that k-point, which may be a defect's, lie within 0.5 eV, and the levels there are smeared by 0.05 eV. A mode's diffusivity sums its couplings to the others by the heat flux, and we gave that sum's delta function a Gaussian's standard deviation of 0.41 meV, which is four spacings of the lower half of the modes. The modes have Bose–Einstein statistics, and the structure is frozen at every temperature. Anharmonicity, the long free paths of sound waves, any electrons' heat and a film's interfaces are left out.", "known_error": "It usually reads low, and it failed its check on changes. For about 35 chalcogenide glasses and films at room temperature, it gave a median of about 0.75 of the measured value, and 0.6 to 1.15 for eight in ten. Most bulk selenides read about 0.7, as did Ge₂Sb₂Te₅, the best-measured film, while one laboratory's films and two Te-rich glasses mostly read high. It followed the changes among bulk Ge–Ga–Se glasses, but among like tellurides it did worse than assuming none. Other temperatures are unchecked, and many such glasses soften or crystallise below 600 K.", "at_300_k_w_per_m_k": 0.18, "along_x_y_and_z_at_300_k_w_per_m_k": [0.193, 0.157, 0.19], "by_temperature_w_per_m_k": {"100 K": 0.162, "150 K": 0.172, "200 K": 0.176, "250 K": 0.179, "300 K": 0.18, "400 K": 0.181, "500 K": 0.181, "600 K": 0.182}}, "run_times": ["r²SCAN+rVV10 relaxation, perturbation theory and Allen–Feldman sums in our DFT code (100 atoms): 944 s on 16 vCPUs (AMD EPYC)."]}